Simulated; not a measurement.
{"material": "amorphous Co₇₇B₂₃", "nominal_atomic_percent": {"B": 23.0, "Co": 77.0}, "how_its_cells_were_made": "The learned potential PET-OMat-S 1.0 cooled 4 melts of about 100 atoms (starting temperature 2400 to 2600 K) at 66 to 72 K/ps, with its pressure corrected to DFT's, to 45% of their starting temperature, and then to 300 K in a few ps. VASP, in r²SCAN at one k-point, with collinear spin from a ferromagnetic start, then relaxed each glass's atoms and volume at 0 K. So fast a quench leaves more disorder than a real glass has, and the composition may really crystallise or unmix.", "cell": "Number 2 of 4. One cell's values scatter about the glass's.", "atoms_in_the_cell": {"B": 23, "Co": 77}, "structure": {"method": "A learned potential's quench, relaxed in r²SCAN by VASP.", "cubic_cell_side_angstrom": 9.85, "positions_angstrom": {"B": [[8.05, 1.3, 5.9], [0.61, 7.84, 9.17], [0.17, 6.46, 6.44], [7.31, 7.2, 9.26], [5.82, 8.91, 6.44], [5.79, 5.67, 3.85], [5.62, 5.15, 7.23], [2.07, 2.69, 2.5], [6.04, 8.82, 3.12], [0.95, 3.83, 5.53], [1.66, 4.17, 8.74], [1.41, 5.41, 1.69], [8.37, 5.77, 6.73], [7.34, 2.79, 2.65], [4.15, 5.16, 3.44], [2.49, 0.8, 8.99], [5.21, 1.83, 4.6], [4.69, 4.19, 0.35], [9.16, 1.12, 9.64], [8.85, 8.45, 3.84], [1.37, 2.03, 5.49], [6.19, 0.15, 0.94], [2.65, 9.06, 0.98]], "Co": [[5.08, 3.39, 6.1], [8.89, 3.32, 9.33], [1.01, 2.03, 8.98], [3.98, 7.51, 0.55], [3.7, 4.74, 7.82], [6.69, 3.83, 0.79], [0.1, 4.58, 7.4], [4.05, 1.78, 7.74], [5.61, 8.43, 8.66], [4.04, 7.01, 7.52], [6.83, 5.22, 5.5], [8.58, 1.17, 3.35], [1.31, 3.62, 0.86], [1.66, 6.29, 8.18], [1.93, 5.59, 5.84], [0.75, 9.62, 0.38], [4.73, 9.59, 4.54], [2.63, 8.51, 3.01], [7.93, 1.58, 8.1], [3.43, 1.59, 5.51], [5.79, 7.45, 5.15], [2.42, 6.13, 3.29], [2.42, 8.57, 8.76], [1.31, 1.34, 3.62], [4.64, 7.31, 3.12], [2.18, 9.56, 4.96], [7.6, 1.64, 0.93], [7.26, 7.14, 3.29], [5.99, 1.11, 6.41], [2.19, 3.23, 6.97], [6.23, 7.86, 1.09], [9.65, 0.05, 5.33], [6.17, 1.11, 2.93], [9.31, 5.21, 4.97], [5.54, 5.88, 9.27], [3.39, 4.01, 2.01], [5.4, 3.53, 3.25], [9.75, 2.14, 6.88], [4.45, 9.53, 2.0], [3.27, 2.97, 9.46], [9.0, 7.28, 8.03], [3.24, 7.57, 5.22], [7.78, 3.52, 6.81], [4.15, 0.08, 9.64], [6.67, 6.93, 7.26], [1.86, 0.72, 7.1], [3.78, 1.68, 3.13], [8.38, 7.5, 5.56], [7.72, 5.18, 8.6], [9.64, 6.35, 2.66], [0.95, 4.18, 3.29], [0.16, 1.71, 1.56], [5.33, 5.57, 1.78], [2.97, 5.46, 0.16], [7.84, 9.25, 2.17], [0.76, 7.45, 4.54], [8.99, 7.71, 0.75], [7.71, 9.24, 7.05], [2.52, 1.25, 1.2], [4.37, 5.51, 5.43], [7.68, 5.89, 1.12], [9.79, 9.69, 8.04], [5.04, 2.09, 0.99], [9.37, 2.8, 4.64], [1.3, 8.16, 6.73], [7.03, 2.68, 4.73], [8.96, 3.83, 1.76], [0.1, 5.52, 0.01], [5.98, 0.92, 8.8], [7.57, 4.76, 3.27], [7.2, 9.48, 4.7], [2.97, 3.7, 4.46], [1.56, 7.34, 1.07], [3.9, 9.34, 6.91], [7.81, 9.32, 9.5], [5.86, 3.34, 8.48], [0.43, 9.1, 2.68]]}}, "density": {"method": "The volume that VASP's r²SCAN gave after the learned potential's quench.", "known_error": "Against 31 measured amorphous metals it was 3% high on average, and its root-mean-square error in a change was 9%.", "g_per_cm3": 8.32}}